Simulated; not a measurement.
{"formula": "Mn5Sn7", "space_group": "I4mm", "property": "surface energy and work function", "of": {"face": "(1 1 0)", "terminations": ["Sn, with 2 Sn at 0.43 Å beneath it as cut", "2 Mn, with MnSn3 at 1.41 Å beneath it as cut"]}, "method": {"name": "r²SCAN on a slab", "program": "dft", "known_error": "In our r²SCAN tests on four faces of Fe and Ni, work functions were 0.25 to 1.0 eV too low, and Fe's mean surface energy matched measurement; other magnets' are untested."}, "notes": ["The slab was started in the crystal's magnetic order, and no other was tried at the face.", "The surface stress is rough: in our test on one face of a metal, it went from 0.8 to 1.9 N/m with the mesh and the thickness.", "The moments are sizes, for each element's outermost atoms, however deep those lie. Each is within a sphere whose radius is about 0.4 of its atom's shortest bond, so a change in that bond at the face changes the value by that alone.", "The cut breaks 21.9 Mn–Sn (2.68 to 2.94 Å) and 4.9 Sn–Sn (3.17 Å) bonds per nm², for the two new faces together.", "The slab's two sides differ, so its energy and stress are their means, and any pair of numbers is in the order of the terminations.", "The slab is bare and stoichiometric. A learned potential (PET-OMat) chose its cut and starting positions, from which r²SCAN relaxed it, with its middle held. A reconstruction may have been missed, and no other thickness was tried.", "The values leave out spin–orbit coupling.", "The remaining notes are on the crystal's structure and ground state.", "r²SCAN puts grey tin, the reference for Sn, about 0.1 eV per atom too far below white tin, the metal (against the real difference in Mehl et al., arXiv:2010.07168). So a metal's formation energy can be about 0.1 eV too high for each Sn atom, as our fit to measured intermetallics also finds, with a wide scatter. That changes its energy above the hull only where elemental Sn is a competing phase.", "A non-collinear magnetic order, of which none was calculated, may be lower.", "r²SCAN can give a metal moments that are too large, or that the real one lacks, and can choose the wrong order.", "r²SCAN's large moments on Mn made several metals' volumes over 5% too large in our tests."], "caution": "The crystal's structure or ground state is in some doubt; see the notes after the results.", "structure": {"cell": {"a": 8.767, "c": 6.633}, "sites": [["Mn", "2a", 0, 0, 0], ["Mn", "8d", 0.2267, 0, 0.2991], ["Sn", "2a", 0, 0, 0.5994], ["Sn", "4b", 0, 0.5, 0.043], ["Sn", "8c", 0.2157, 0.2157, 0.9664]], "relaxed_in": "r²SCAN", "starting_structure": "a calculated one from the Alexandria database", "slab": {"atoms": 24, "thickness_A": 12.4, "surface_cell": {"a": 6.63, "b": 7.03, "gamma": 61.9}}}, "values": {"mean_surface_energy_J_per_m2": 0.78, "work_function_eV": [4.26, 3.86], "mean_tensile_surface_stress_averaged_over_directions_N_per_m": 0.3, "outer_atoms_move_out_from_slab_middle_A": [{"Sn": -0.32}, {"Mn": -0.04}], "moment_within_spheres_of_topmost_atoms_μB": [{"Mn": 3.78}, {"Mn": 4.04}], "their_moment_within_spheres_in_the_crystal_μB": [{"Mn": 3.65}, {"Mn": 3.65}]}, "ground_state": {"method": "r²SCAN", "program": "dft", "energy_above_hull_meV_per_atom": 79, "magnetic_order": "ferrimagnetic", "kind_of_order_is_decided_in_this_method": false}, "notes_on_the_results": {"notes": ["Another cut of this face gives 0.84 J/m².", "The remaining notes are on the crystal's structure and ground state.", "The magnetic order is undecided, since the lowest states are too close to rank with confidence."]}, "run_times": {"this_property": ["The learned potential PET-OMat, first guess at the structure, which DFT may not use (12 atoms): 12 s on 4 vCPUs (AMD EPYC).", "The learned potential PET-OMat, screening and relaxations of candidate slabs, 4 runs (at most 96 atoms): from 55 s (1 face) to 3.4 min (12 faces) on 16 vCPUs, summing to 6.5 min.", "r²SCAN relaxation in a fixed cell, 5 runs (spin-polarised, cell with vacuum): from 64 s (24 atoms, 36 k-points, 5 steps) to 15 min (72 atoms, 15 k-points, 10 steps) on 16 vCPUs, summing to 34 min.", "r²SCAN single point, 7 runs (spin-polarised): from 62 s (24 atoms, 64 k-points, cell with vacuum) to 8.3 min (48 atoms, 35 k-points, cell with vacuum) on 16 vCPUs, summing to 29 min.", "r²SCAN single point (12 atoms, 832 k-points, spin-polarised): 5.1 min on 4 vCPUs (Intel Xeon 6975P-C).", "r²SCAN single point, 3 runs (spin-polarised): from 2.6 min (12 atoms, 945 k-points) to 3.5 min (24 atoms, 495 k-points) on 16 vCPUs (AMD EPYC), summing to 9.5 min.", "r²SCAN single point (36 atoms, 63 k-points, spin-polarised, cell with vacuum): 8 s on one H100 GPU.", "r²SCAN relaxation in a fixed cell (36 atoms, 30 k-points, spin-polarised, cell with vacuum, 7 steps): 10 s on one H100 GPU.", "Together these used 21 vCPU-hours and 19 s of an H100.", "These runs were for 6 cuts of its faces together."]}}